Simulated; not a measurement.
{"formula": "LaSi3N5", "space_group": "P2_12_12_1", "property": "electric field gradients and quadrupole couplings", "method": {"name": "r²SCAN", "program": "dft", "known_error": "In our tests on 74 crystals, 83 quadrupole couplings of various elements lay typically 10% from the measured ones, and within 25% four times in five, though small ones can be far off."}, "notes": ["The gradients are for atoms at rest. Vzz is the tensor's principal value of largest size. A coupling is the size of eQVzz/h, for the isotope's tabulated quadrupole moment Q (Stone, IAEA, INDC(NDS)-0833, 2021). A site's number counts its element's sites in the structure's order.", "The remaining notes are on the crystal's structure and ground state.", "The gap in r²SCAN is typically 20 to 30% too narrow, by our tests."], "caution": "Some of these results are doubtful; see the notes after them.", "structure": {"cell": {"a": 4.813, "b": 7.849, "c": 11.308}, "sites": [["La", "4a", 0.0033, 0.0592, 0.1686], ["Si", "4a", 0.0092, 0.1624, 0.8404], ["Si", "4a", 0.0194, 0.2935, 0.5834], ["Si", "4a", 0.0184, 0.4676, 0.0414], ["N", "4a", 0.0387, 0.3421, 0.9218], ["N", "4a", 0.158, 0.2071, 0.7068], ["N", "4a", 0.1673, 0.3896, 0.1667], ["N", "4a", 0.1793, 0.9826, 0.9081], ["N", "4a", 0.1963, 0.6517, 0.9924]], "relaxed_in": "r²SCAN", "starting_structure": "a calculated one from the Materials Project"}, "values": {"sites": {"La": {"Vzz_1e21_V_per_m2": 17.6, "asymmetry": 0.39, "isotope": "139La", "quadrupole_coupling_size_MHz": 87.5, "highest_NQR_line_MHz": 18.5}, "Si1": {"Vzz_1e21_V_per_m2": 2.7, "asymmetry": 0.52}, "Si2": {"Vzz_1e21_V_per_m2": -3.3, "asymmetry": 0.3}, "Si3": {"Vzz_1e21_V_per_m2": -2.75, "asymmetry": 0.68}, "N1": {"Vzz_1e21_V_per_m2": 2.13, "asymmetry": 0.87, "Vzz_axis": "at 22° to its shortest bond (to Si)", "isotope": "14N", "quadrupole_coupling_size_MHz": 1.05, "highest_NQR_line_MHz": 1.02}, "N2": {"Vzz_1e21_V_per_m2": 2.23, "asymmetry": 0.26, "Vzz_axis": "towards a neighbouring Si", "isotope": "14N", "quadrupole_coupling_size_MHz": 1.1, "highest_NQR_line_MHz": 0.896}, "N3": {"Vzz_1e21_V_per_m2": 1.75, "asymmetry": 0.69, "Vzz_axis": "at 17° to its shortest bond (to Si)", "isotope": "14N", "quadrupole_coupling_size_MHz": 0.867, "highest_NQR_line_MHz": 0.8}, "N4": {"Vzz_1e21_V_per_m2": -2.55, "asymmetry": 0.34, "Vzz_axis": "at 76° to its shortest bond (to Si)", "isotope": "14N", "quadrupole_coupling_size_MHz": 1.26, "highest_NQR_line_MHz": 1.05}, "N5": {"Vzz_1e21_V_per_m2": -3.22, "asymmetry": 0.3, "Vzz_axis": "at 82° to its shortest bond (to Si)", "isotope": "14N", "quadrupole_coupling_size_MHz": 1.59, "highest_NQR_line_MHz": 1.31}}}, "ground_state": {"method": "r²SCAN", "program": "dft", "energy_above_hull_meV_per_atom": 0, "magnetic_order": "none"}, "notes_on_the_results": {"notes": ["By Löwdin's projections, N2's p orbital along the axis of Vzz holds 1.42 electrons, and the two across it 1.56 each on average; N4's p orbital along the axis of Vzz holds 1.62 electrons, and the two across it 1.47 each on average; N5's p orbital along the axis of Vzz holds 1.64 electrons, and the two across it 1.47 each on average. These counts move charge from anions to cations, so they compare only between sites with like neighbours, and to about 0.03 electron. In our tests an imbalance of under 0.2 electron followed the gradient poorly.", "Where the asymmetry is near 1, Vzz's sign and axis say little."]}, "run_times": {"this_property": ["r²SCAN single point with electric field gradients (36 atoms, 96 k-points): 18 s on 16 vCPUs (Intel Xeon).", "r²SCAN single point (36 atoms, 96 k-points): 19 s on 16 vCPUs (AMD EPYC).", "Together these used 9.9 vCPU-minutes."]}}